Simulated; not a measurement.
{"fragment": "Rh(CH3C(O)CHC(CH2)O)(acac)2", "formula": "RhC15H20O6", "abbreviations": {"acac": "acetylacetonate, C5H7O2"}, "face": "Rh(211)", "about": "Part of a network of reactions for the thermal atomic layer deposition of Rh on itself. The slab was cut from the crystal at rev-vdW-DF2's lattice (a = 3.811 Å), and is 8.4 Å thick, with its lowest 50% of atoms held. It has (111) terraces three atoms wide, between (100) steps. In rev-vdW-DF2's tests of this slab with Cl, CO and an adatom, a finer k-mesh than the energies' moved an energy of adsorption by up to 0.02 eV (1.3%), a wider cell (where the site was the same) by 0.006 eV (0.4%), and more held layers by 0.03 eV (1.7%), where the percentages are of those energies' mean size. The clean slab has no moment in rev-vdW-DF2, but r²SCAN+rVV10 has a magnetic state that is 2 meV an atom lower, which isn't used.", "method": "Plane-wave PAW DFT. rev-vdW-DF2 made the structures and vibrations, from starts that learned potentials proposed, and r²SCAN+rVV10, optB88-vdW and RPBE are single points on those structures. optB88-vdW is close kin to rev-vdW-DF2, so their agreement shows little, and RPBE has no dispersion, so it binds large fragments too weakly. A star marks what is adsorbed. Each fragment is alone in its cell on a clean face, where a film that grows is crowded and rough. Energies are electronic, with no zero-point energy unless they say so. The slab is Rh120, with its lowest 60 atoms held, in a cell of 1.78 nm² by 25 Å, with a dipole correction. Its k-mesh is 2×2 shifted for structures and 2×2 shifted for energies, which are extrapolated from a Gaussian smearing of 0.2 eV. Each energy had a search for lower electronic states. rev-vdW-DF2's also tested for a magnet, and the other methods have spin only where it found one. Free molecules and solids were relaxed in rev-vdW-DF2 too, in cells and meshes of their own, and each method has one cutoff for them and the slab. Atoms count as bonded within 1.22 times the sum of their covalent radii plus 0.1 Å, and hollows of different stacking aren't told apart. Wavenumbers are with the slab held still, so by the reduced mass the stretch of a bond to one of its atoms is too low, by up to about half where that atom is much the lighter.", "search": "The learned potential PET-MAD relaxed 112 starts, which were made by docking it at random sites. It then tried 96 changes to the lowest. Another learned potential relaxed 144 more starts. DFT relaxed 4 of the proposed structures.", "known_errors": ["Against 9 binding energies of H, O and small molecules on Ru, Rh and Ir, derived from measurements, the mean absolute error was 0.33 eV (29% of the mean size) in rev-vdW-DF2, 0.49 (43%) in r²SCAN+rVV10, 0.33 (29%) in optB88-vdW and 0.29 (25%) in RPBE. In rev-vdW-DF2, all of them were too strong. RPBE's error is mostly that of NH₃ and two alkanes, which it binds too weakly or not at all. In rev-vdW-DF2, 7 differences between them of over 0.2 eV (0.61 on average) were 25% off, and 100% had the right sign. So rev-vdW-DF2 missed our pass mark (0.2 eV and 25%, with differences under 50% off and 85% right in sign). Trends between faces are barely tested. No measured case had a halogen, a precursor or a large ligand, or was on Mo or a compound.", "In all 26 whole reactions that were checked against tabulated enthalpies (of metal halides, carbonyls and RuO₄), all four methods put the way from the gaseous precursor to the film too far uphill, by a mean 1.6 to 1.9 eV a molecule (47% to 57% of the mean size). Their spread doesn't show this error, and how it's shared among the steps is unknown.", "A random 75 early fragments were searched again, about three times as hard and from another seed. In rev-vdW-DF2 that found a state over 0.1 eV lower (3% of a mean formation energy) in 6 of them, by at most 0.8 eV. The larger ones among them had had about 50 to 65 starts on PET-MAD, where later ones have 112."], "first_starts_that_became_something_else_on_PET-MAD": {"Rh(acac)2* + CH3C(O)CHC(CH2)O*": 6, "Rh(CH3C(O)CHC(CH2)O)(acac)* + acac*": 2, "Rh(CH3C(O)CHC(CH2)O)(CH3C(O)CC(CH3)O)(acac)* + H*": 2, "Rh(CH3C(O)CHC(CH3)OCHC(CH3)O)(CH2CO)(acac)*": 1, "others": 6}, "formation_energy_eV": {"reaction": "Rh(solid) + 15 CH4(g) + 6 H2O(g) → Rh(CH3C(O)CHC(CH2)O)(acac)2* + 26 H2(g)", "rev-vdW-DF2": 12.72, "r²SCAN+rVV10": 13.71, "optB88-vdW": 12.02, "RPBE": 20.01, "range": "7.99 eV, 55% of their mean size (1.69 eV without RPBE)", "signs": "agree"}, "in_rev-vdW-DF2": {"bonded": "Rh to 2 Rh; C to 1 Rh (×7); O to 1 Rh (×3)", "bonds_to_the_slab_Å": {"Rh1–Rh(s)": [2.72, 3.03], "C2–Rh(s)": [2.12], "C5–Rh(s)": [2.36], "C7–Rh(s)": [2.16], "O14–Rh(s)": [2.22], "C21–Rh(s)": [2.18], "C23–Rh(s)": [2.5], "O28–Rh(s)": [2.04], "C33–Rh(s)": [2.29], "O34–Rh(s)": [2.06], "C35–Rh(s)": [2.17]}, "own_bonds_Å": {"C2–C5": 1.47, "Rh1–O6": 1.99, "C5–O6": 1.31, "C5–C7": 1.45, "C7–C9": 1.42, "C9–C10": 1.5, "Rh1–O14": 2.02, "C9–O14": 1.32, "C15–C19": 1.5, "Rh1–O20": 2.02, "C19–O20": 1.27, "C19–C21": 1.46, "C21–C23": 1.45, "C23–C24": 1.51, "C23–O28": 1.29, "C29–C33": 1.51, "C33–O34": 1.32, "C33–C35": 1.45, "C35–C37": 1.46, "C37–C38": 1.5, "Rh1–O42": 2.1, "C37–O42": 1.28}, "bader_charge_e": -0.97, "bader_charges_e": {"Rh1": 0.9, "C2": -0.12, "C5": 0.66, "O6": -1.05, "C7": -0.1, "C9": 0.61, "C10": 0.01, "O14": -1.06, "C15": 0.01, "C19": 0.81, "O20": -1.06, "C21": -0.12, "C23": 0.72, "C24": 0.01, "O28": -1.04, "C29": 0.02, "C33": 0.62, "O34": -1.04, "C35": -0.14, "C37": 0.77, "C38": -0.0, "O42": -1.08}, "work_function_eV": {"clean": 5.14, "with_it": 4.32}, "d_band_centre_of_the_bonded_atoms_when_clean_eV": -1.63, "largest_move_of_a_slab_atom_Å": 0.16, "wavenumbers_cm-1": "33 39 53 63 85 97 100 108 110 115 117 121 134 137 150 153 162 166 182 193 203 221 232 242 256 260 271 287 293 297 300 322 326 356 379 384 396 400 417 445 454 492 498 503 520 542 564 584 586 597 611 626 647 682 782 785 833 850 878 885 897 898 912 927 964 969 980 984 988 991 993 996 998 1001 1015 1137 1146 1155 1192 1227 1247 1295 1323 1323 1335 1336 1342 1342 1347 1351 1355 1379 1386 1387 1390 1394 1406 1407 1412 1415 1417 1424 1430 1439 1448 1481 2873 2908 2911 2922 2931 2969 2970 2971 2973 2990 3006 3018 3019 3024 3030 3033 3053 3057 3066 3091", "poses_and_their_eV_above_it_on_the_structures_mesh": [["Rh to 2 Rh; C to 1 Rh (×7); O to 1 Rh (×3)", 0.0], ["Rh to 1 Rh; C to 1 Rh (×8); O to 1 Rh (×4)", 0.04], ["Rh to 1 Rh; C to 1 Rh (×8); O to 1 Rh (×4)", 0.11], ["Rh to 3 Rh; C to 1 Rh (×8); O to 1 Rh (×4)", 0.16]], "structure_Å": "Rh1 0.00 0.00 2.05; C2 0.87 4.18 2.15; H3 1.72 4.76 2.54; H4 -0.10 4.51 2.53; C5 1.07 2.73 2.18; O6 0.04 1.95 2.43; C7 2.42 2.22 2.03; H8 3.23 2.96 2.05; C9 2.83 0.86 2.11; C10 4.28 0.55 2.33; H11 4.49 0.57 3.42; H12 4.52 -0.45 1.94; H13 4.92 1.29 1.83; O14 2.01 -0.17 2.20; C15 -2.71 2.33 2.35; H16 -2.08 2.72 1.53; H17 -2.16 2.52 3.28; H18 -3.66 2.88 2.34; C19 -2.95 0.86 2.18; O20 -2.02 0.00 2.10; C21 -4.34 0.43 2.18; H22 -5.03 1.15 2.64; C23 -4.76 -0.95 2.27; C24 -6.10 -1.26 2.90; H25 -6.56 -2.13 2.41; H26 -5.92 -1.51 3.96; H27 -6.78 -0.40 2.85; O28 -3.97 -1.95 2.05; C29 4.32 -3.88 2.68; H30 4.55 -2.81 2.61; H31 5.07 -4.45 2.12; H32 4.37 -4.19 3.74; C33 2.93 -4.19 2.15; O34 2.65 -5.48 2.02; C35 1.96 -3.11 2.14; H36 2.36 -2.16 2.51; C37 0.51 -3.15 2.09; C38 -0.25 -4.43 2.30; H39 -1.27 -4.34 1.88; H40 -0.34 -4.59 3.39; H41 0.28 -5.30 1.89; O42 -0.21 -2.09 2.03; Rh(s) -0.30 0.25 -0.64; Rh(s) 2.17 -0.61 0.03; Rh(s) 0.95 4.60 0.07; Rh(s) 1.68 2.05 0.01; Rh(s) -4.90 0.66 0.08; Rh(s) -4.36 -2.03 0.05; Rh(s) 2.59 -3.28 0.08; Rh(s) 3.13 -5.91 0.07"}, "run_times": ["a search for a fragment's poses with the learned potential PET-MAD (162 atoms): 2,242 s on 16 vCPUs (AMD EPYC).", "relaxations with a learned potential, and not DFT (162 atoms): 32 s on one shared H100.", "rev-vdW-DF2 relaxation of a slab, 5 runs (120 to 162 atoms): 124 to 1,032 s each on 16 vCPUs (AMD EPYC, Intel Xeon).", "rev-vdW-DF2 single point on a slab, with a search for lower electronic states, 4 runs (120 to 162 atoms): 351 to 678 s each on 16 vCPUs (AMD EPYC, Intel Xeon).", "r²SCAN+rVV10 single point on a slab, with a search for lower electronic states, 2 runs (120 to 162 atoms): 295 to 464 s each on 16 vCPUs (AMD EPYC, Intel Xeon).", "optB88-vdW single point on a slab, with a search for lower electronic states, 2 runs (120 to 162 atoms): 85 to 385 s each on 16 vCPUs (AMD EPYC, Intel Xeon).", "RPBE single point on a slab, with a search for lower electronic states, 2 runs (120 to 162 atoms): 163 to 174 s each on 16 vCPUs (Intel Xeon).", "rev-vdW-DF2 force constants of an adsorbate by finite differences in the DFT code, 7 runs (162 atoms): 1,791 to 6,435 s each on 16 vCPUs (AMD EPYC, Intel Xeon)."]}